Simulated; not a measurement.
{"formula": "LaAuOTe", "space_group": "Cmme", "property": "Mössbauer parameters", "of": {"nucleus": "197Au"}, "method": {"name": "r²SCAN", "program": "dft", "known_error": "Those of linear gold(I) were 11 to 38% too small, and those of square-planar gold(III) up to 1.9 mm/s off, most of all where the measured one is near zero."}, "notes": ["Spin–orbit coupling is left out, which can move the gradients at and beside Au and Te. In our tests it moved some heavy elements' by next to nothing, and Bi's in Bi₂Se₃ by over half.", "The remaining notes are on the crystal's structure and ground state.", "With spin–orbit coupling a gap in r²SCAN is usually too narrow, so it needn't be nearer the real one than the gap without."], "caution": "The crystal's structure or ground state is in some doubt; see the notes after the results.", "values": {"sites": {"Au": {"isomer_shift_mm_per_s": null, "quadrupole_splitting_mm_per_s": -3.03, "Vzz_1e21_V_per_m2": -28.0, "asymmetry": 0.37, "Vzz_axis": "towards a neighbouring Te"}}}, "structure": {"cell": {"a": 5.969, "b": 6.017, "c": 10.331}, "sites": [["La", "4g", 0, 0.25, 0.3872], ["Au", "4e", 0.25, 0.25, 0], ["O", "4b", 0.25, 0, 0.5], ["Te", "4g", 0, 0.25, 0.7881]], "relaxed_in": "r²SCAN", "starting_structure": "a calculated one from the Open Quantum Materials Database"}, "ground_state": {"method": "r²SCAN", "program": "dft", "energy_above_hull_meV_per_atom": 51, "magnetic_order": "none"}, "notes_on_the_results": {"notes": ["The parameters are for atoms at rest. Velocities are for the γ ray of 77.3 keV. The splitting has the sign of eQVzz, for the ground level's tabulated quadrupole moment Q of +547 mb (Stone, IAEA, INDC(NDS)-0833, 2021).", "At Au the isomer shift comes out as +0.32 mm/s.", "By Löwdin's projections in the DFT code, Au's d orbitals hold 9.78 electrons, and dxy + dx²−y² − (dxz + dyz)/2 − dz² is +0.12, with z along the axis of Vzz. These counts move charge from anions to cations, so they compare only between sites with like neighbours, and to about 0.03 electron. A positive imbalance makes Vzz more positive, but uneven p orbitals, which aren't counted, often outweigh it.", "The isomer shift is against a source in Pt, from the density at the nucleus by a straight line that is fitted to the measured shifts of 12 sites. It misses those by nearly a fifth of their range, so the shift isn't given as a value.", "The remaining notes are on the crystal's structure and ground state.", "Without spin–orbit coupling, a narrow gap in r²SCAN of a compound of Sb, Te, Hg or Tl can be too wide as well as too narrow."]}, "run_times": {"this_property": ["r²SCAN single point with electric field gradients (8 atoms, 196 k-points): 30 s on 4 vCPUs (Intel Xeon).", "r²SCAN single point (8 atoms, 196 k-points): 15 s on 4 vCPUs (AMD EPYC).", "Together these used 3.0 vCPU-minutes."]}}